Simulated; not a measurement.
{"formula": "Ba2InSbO", "space_group": "P2_1/m", "property": "band gap", "method": {"name": "HSE06, without phonons or spin–orbit coupling, but for the values that name the coupling", "program": "dft"}, "notes": ["HSE06's band edges were sought on its k-mesh, at points where the ground state's bands lie at or near their edges, and where its own levels pointed to a narrower gap. So a place that symmetry doesn't fix is usually taken from those bands, and is only rough.", "The change that spin–orbit coupling makes to the gap is from HSE06 made self-consistent with it.", "Coordinates of k are in the reciprocal axes of the conventional cell."], "structure": {"cell": {"a": 7.034, "b": 4.582, "c": 10.242, "beta": 104.78}, "sites": [["Ba", "2e", 0.1768, 0.25, 0.395], ["Ba", "2e", 0.7092, 0.25, 0.9151], ["In", "2e", 0.6479, 0.25, 0.3285], ["Sb", "2e", 0.1793, 0.25, 0.7939], ["O", "2e", 0.3454, 0.25, 0.212]], "relaxed_in": "r²SCAN+rVV10", "starting_structure": "a calculated one from the Alexandria database"}, "values": {"band_gap_eV": 0.52, "gap_type": "indirect", "valence_top_at": "near k = (0.5, 0.1, 0)", "conduction_bottom_at": "zone-boundary point k = (0.5, 0, −0.5)", "least_direct_gap_eV": 0.68, "least_direct_gap_at": "zone-boundary point k = (0.5, 0, −0.5)", "band_gap_with_spin_orbit_eV": 0.52, "least_direct_gap_with_spin_orbit_eV": 0.66}, "ground_state": {"method": "r²SCAN+rVV10", "program": "dft", "energy_above_hull_meV_per_atom": 45, "band_gap_eV": 0.36, "band_gap_with_spin_orbit_eV": 0.37, "magnetic_order": "none"}, "notes_on_the_results": {"on_the_method": {"known_error": "In our tests on 27 semiconductors to which it gave under 1 eV, HSE06 missed the measured gap by 0.2 eV on average."}}, "run_times": {"this_property": ["HSE06 single point with band energies, 2 runs (10 atoms): 16 s (12 k-points, bands at 3 k-points) and 37 s (50 k-points, bands at 6 k-points) on 16 vCPUs (AMD EPYC).", "HSE06+SOC single point with band energies (10 atoms, 12 k-points, bands at 3 k-points): 89 s on 16 vCPUs (AMD EPYC).", "Together these used 38 vCPU-minutes."]}}